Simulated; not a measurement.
{"formula": "Y3MnInS7", "space_group": "P6_3", "property": "lattice thermal conductivity", "of": {"temperature_K": 300}, "method": {"name": "the phonons' Boltzmann equation with three-phonon, four-phonon and isotope scattering but none by spins, and wave-like tunnelling between branches, on forces from r²SCAN", "program": "The DFT code, phono3py 4.13 and FourPhonon 1.3, with our own scripts for the force constants", "known_error": "In our test of r²SCAN near 300 K on 44 crystals that are bonded in three dimensions, it lay typically 13% above single crystals' measured values and 50% above polycrystals', and one in ten was off by a factor of 2. None of those was a metal or a magnet, or held hydrogen."}, "notes": ["The crystal is taken as perfectly ordered, and any mixing of its elements on one kind of site, as in a solid solution, would usually lower the conductivity, and greatly if their masses differ widely.", "The conductivity is a mean over directions, for the perfect lattice as it is at 0 K, whether or not that survives to this temperature.", "The force constants were fitted to the forces in 58 randomly displaced supercells, with Born charges found by perturbation theory with PBEsol+U, on the crystal as relaxed in that, with a U of 3.9 eV on Mn.", "The forces are those of the antiferromagnetic state that was calculated, at 0 K. Heat that the spins carry is left out, and so is their scattering of phonons. That scattering would lower the lattice's part, above all where the spins are disordered. In our test at 300 K, MnF₂, MnO and MnTe, and NiO and Fe₂O₃ with a U, came out at 0.7 to 1.4 times their measured conductivities, but Cr₂O₃ at 3.4 times.", "The strongest bonds set the cubic forces' share, which says little of a loosely held atom.", "The carriers' medians are weighted by the heat that each mode carries, and that of the free path needn't be the product of the other two. These medians follow whichever modes still carry the heat, so more scattering can raise them.", "Branches are counted from the lowest at each wavevector.", "The phonons' mesh has 225 wavevectors, and a listed mode's share of the heat is that of all its equivalent wavevectors together. The modes nearest Γ also stand for the longer waves that the mesh misses, so their shares, and those of the lowest frequencies, depend on the mesh.", "Tunnelling between branches is in the conductivity, and is left out of the shares of the heat and of the medians.", "An element's sites are numbered in the order in which the structure lists them.", "The heat capacity and the diffusivity too are the vibrations' alone.", "Wavevectors q are in the reciprocal axes of the conventional cell.", "The remaining notes are on the crystal's structure and ground state.", "r²SCAN can choose the wrong magnetic order, or give one to a crystal that really has none."], "caution": "The crystal's structure or ground state is in some doubt; see the notes after the results.", "values": {"conductivity_W_per_m_K": 1.2, "conductivity_by_axis_W_per_m_K": {"a": 1.0, "b": 1.0, "c": 1.6}, "isotopically_pure_conductivity_W_per_m_K": 1.2, "conductivity_in_100_nm_grains_W_per_m_K": 0.97, "conductivity_by_axis_within_one_100_nm_grain_W_per_m_K": {"a": 0.83, "b": 0.83, "c": 1.2}, "frequency_below_which_heat_is_carried_in_100_nm_grains_cm-1": {"50%": 42, "90%": 130}, "percent_of_heat_by_the_lowest_three_branches_in_100_nm_grains": 74, "lattice_thermal_diffusivity_mm2_per_s": 0.69, "isochoric_heat_capacity_MJ_per_m3_K": 1.76, "heat_carriers": {"median_free_path_nm": 24, "median_speed_km_per_s": 2.5, "median_lifetime_ps": 8.2, "percent_of_heat_capacity_that_carries_half_the_heat": 0.43}, "frequency_below_which_heat_is_carried_cm-1": {"50%": 37, "90%": 110}, "percent_of_heat_by_frequency_cm-1": {"0 to 40": 56, "40 to 60": 24, "60 to 80": 5, "80 to 100": 4, "100 to 120": 2, "120 to 140": 3, "140 to 160": 1, "over 160": 5}, "percent_of_heat_by_branch": {"1": 28, "2": 27, "3": 25, "4": 2, "5": 1, "6": 1, "7 to 72": 16}, "modes_that_carry_the_most_heat": [{"branch": 1, "at": "q = (1/5, 0, 1/9)", "equivalent_wavevectors": 12, "frequency_cm-1": 26, "speed_km_per_s": 2.5, "lifetime_ps": 21, "percent_of_heat": 9.1}, {"branch": 3, "at": "q = (0, 0, 1/9)", "equivalent_wavevectors": 2, "frequency_cm-1": 29, "speed_km_per_s": 4.9, "lifetime_ps": 30, "percent_of_heat": 7.8}, {"branch": 3, "at": "q = (1/5, 0, 1/9)", "equivalent_wavevectors": 12, "frequency_cm-1": 45, "speed_km_per_s": 3.9, "lifetime_ps": 6.7, "percent_of_heat": 7.1}, {"branch": 2, "at": "q = (1/5, 0, 1/9)", "equivalent_wavevectors": 12, "frequency_cm-1": 27, "speed_km_per_s": 2.6, "lifetime_ps": 13, "percent_of_heat": 6.0}, {"branch": 2, "at": "q = (1/5, 0, 0)", "equivalent_wavevectors": 6, "frequency_cm-1": 22, "speed_km_per_s": 2.7, "lifetime_ps": 19, "percent_of_heat": 6.0}, {"branch": 3, "at": "q = (1/5, 0, 0)", "equivalent_wavevectors": 6, "frequency_cm-1": 36, "speed_km_per_s": 3.9, "lifetime_ps": 8.6, "percent_of_heat": 5.8}, {"branch": 1, "at": "q = (1/5, 0, 0)", "equivalent_wavevectors": 6, "frequency_cm-1": 22, "speed_km_per_s": 2.6, "lifetime_ps": 16, "percent_of_heat": 4.9}, {"branch": 1, "at": "q = (1/5, 0, 2/9)", "equivalent_wavevectors": 12, "frequency_cm-1": 37, "speed_km_per_s": 2.4, "lifetime_ps": 8.9, "percent_of_heat": 2.7}], "heat_capacity_weighted_anharmonic_linewidth_percent_of_frequency": 3.1, "cubic_forces_at_classical_thermal_displacements_percent_of_harmonic": 19, "four_phonon_percent_of_heat_carrying_phonons_scattering": 6, "tunnelling_percent_of_conductivity": 22}, "structure": {"cell": {"a": 9.745, "c": 6.328}, "sites": [["Y", "6c", 0.1522, 0.3783, 0], ["Mn", "2a", 0, 0, 0.3263], ["In", "2b", "1/3", "2/3", 0.4346], ["S", "2b", "1/3", "2/3", 0.8136], ["S", "6c", 0.0796, 0.5683, 0.25], ["S", "6c", 0.1078, 0.2408, 0.5964]], "relaxed_in": "r²SCAN", "starting_structure": "a guess, made by putting other elements into a known structure and scaling its cell"}, "ground_state": {"method": "r²SCAN", "program": "dft", "energy_above_hull_meV_per_atom": 49, "magnetic_order": "antiferromagnetic"}, "notes_on_the_results": {"notes": ["The conductivity would be 5% higher without four-phonon scattering, and unchanged in the relaxation-time approximation.", "Our own correction for the longest sound waves, which phono3py's mesh samples poorly, gives 15% of the conductivity.", "The grains' walls are taken to scatter every phonon. The conductivity in grains includes 0.27 W/(m K) of tunnelling, which was calculated again with the walls' scattering added to the modes' widths. The values by axis within one grain include tunnelling.", "Tunnelling isn't calculated again for the mean values without four-phonon scattering and with one isotope of each element, but is held at 0.27 W/(m K).", "By the fitted force constants, the lowest optical mode at Γ is 64 cm⁻¹, moving the atoms mostly perpendicular to c, with 82% of its kinetic energy on Y and 16% on S; and the lowest mode of the waves that double the cell, at M, is 47 cm⁻¹, with 55% of its kinetic energy on Y, 27% on S (16% on S2) and 14% on In. A mode can be low because its atoms are heavy, so these shares needn't show which atom is held most loosely.", "A separate calculation of its harmonic spectrum, by frozen waves, found no imaginary mode at its own wavevectors.", "The remaining notes are on the crystal's structure and ground state.", "Without a U, the gap in r²SCAN of a compound with moments on an open d shell can be several times too narrow."]}, "run_times": {"this_property": ["Drawing of randomly displaced supercells: 2 s on 4 vCPUs (AMD EPYC).", "r²SCAN single point, 62 runs (spin-polarised): from 15 s (72 atoms, 3 k-points) to 2.6 min (120 atoms, 12 k-points) on 16 vCPUs, summing to 40 min.", "PBEsol+U single point (24 atoms, 36 k-points, spin-polarised): 34 s on 4 vCPUs (AMD EPYC).", "PBEsol+U single point (24 atoms, 96 k-points, spin-polarised): 16 s on 16 vCPUs (AMD EPYC).", "PBEsol+U relaxation (24 atoms, 36 k-points, spin-polarised, 6 steps): 28 s on 16 vCPUs (AMD EPYC).", "PBEsol+U single point with band energies, 3 runs (24 atoms, 96 k-points, spin-polarised): from 44 s (bands at 60 k-points) to 83 s (bands at 98 k-points) on 16 vCPUs (AMD EPYC), summing to 2.9 min.", "PBEsol+U DFPT permittivity and Born charges with their ground state (24 atoms, 45 k-points, further k-points of its own for the field's response, spin-polarised): 1.8 min on 16 vCPUs (AMD EPYC).", "phono3py and FourPhonon, phonon Boltzmann transport with three-phonon scattering and randomly sampled four-phonon processes, after a fit of force constants to given forces (24 atoms, 225 three-phonon q-points): 2.5 min on 16 vCPUs (AMD EPYC).", "Together these used 13 vCPU-hours."]}}